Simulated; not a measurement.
{"series": "Knocking atoms off bare Cu(110), then modified (added Br: 12 in the cell, or 16.7 per nm²), along the normal", "what_changes": "the kicked atoms", "about": "These values are gathered from the members' own records, and the series may have further members that aren't given here. A pair of members is compared in the methods that have both. The methods disagree on it if two put it in opposite orders, each by more than any stated margin, and it's otherwise too close to tell if one is within that margin. Signs are counted likewise. A percentage is null where the mean size is within the margin. Agreement between methods doesn't show that they're right.", "quantities": [{"quantity": "the frozen removal energy, in eV", "methods_and_checks": ["In VASP, on few k-points. The energy to take the kicked atoms far away with every atom frozen, theirs and the slab's, as single points on the r²SCAN structure. The slab and the free atoms are each neutral, and each the lowest that a few starting spins led to. The other methods start from r²SCAN's electronic states, and only rVV10 has long-range dispersion. Nothing relaxes, so it's more than a desorption energy. It can't be measured."], "members": [{"member": "Br from atom 70, with 3 bonds to Cu", "note": "Its own record lists doubts.", "r²SCAN": 3.4, "r²SCAN+rVV10": 3.62, "PBEsol": 3.66, "RPBE": 2.52}, {"member": "Br from atom 75, with 2 bonds to Cu", "note": "Its own record lists doubts.", "r²SCAN": 2.91, "r²SCAN+rVV10": 3.09, "PBEsol": 3.22, "RPBE": 2.33}], "agreement": {"margin": 0.1, "all methods": {"on_each_member's_sign": {"agree": 2, "disagree": 0}, "on_each_pair's_order": {"agree": 1, "disagree": 0}}, "r²SCAN+rVV10 against r²SCAN": {"on_each_member's_sign": {"agree": 2, "disagree": 0}, "on_each_pair's_order": {"agree": 1, "disagree": 0}, "mean_difference": 0.2, "mean_absolute_difference_as_percent_of_the_mean_size": 6.3, "mean_absolute_difference_in_changes_between_members_as_percent_of_their_mean_size": 8.2}, "PBEsol against r²SCAN": {"on_each_member's_sign": {"agree": 2, "disagree": 0}, "on_each_pair's_order": {"agree": 1, "disagree": 0}, "mean_difference": 0.285, "mean_absolute_difference_as_percent_of_the_mean_size": 9.0, "mean_absolute_difference_in_changes_between_members_as_percent_of_their_mean_size": 10.2}, "RPBE against r²SCAN": {"on_each_member's_sign": {"agree": 2, "disagree": 0}, "on_each_pair's_order": {"agree": 1, "disagree": 0}, "mean_difference": -0.73, "mean_absolute_difference_as_percent_of_the_mean_size": 23.1, "mean_absolute_difference_in_changes_between_members_as_percent_of_their_mean_size": 61.2}}}]}